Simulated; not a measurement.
{"formula": "Ca2Au6Si", "space_group": "Fm-3m", "property": "Mössbauer parameters", "of": {"nucleus": "197Au"}, "method": {"name": "r²SCAN", "program": "dft", "known_error": "Those of linear gold(I) were 11 to 38% too small, and those of square-planar gold(III) up to 1.9 mm/s off, most of all where the measured one is near zero."}, "notes": ["Spin–orbit coupling is left out, which can move the gradients at and beside Au. In our tests it moved some heavy elements' by next to nothing, and Bi's in Bi₂Se₃ by over half.", "The line was fitted to shifts from −1.47 to +2.45 mm/s, so one outside that range may be further off."], "structure": {"cell": {"a": 9.017}, "sites": [["Ca", "8c", 0.25, 0.25, 0.25], ["Au", "24e", 0.2716, 0, 0], ["Si", "4a", 0, 0, 0]], "relaxed_in": "r²SCAN", "starting_structure": "a calculated one from the Open Quantum Materials Database"}, "values": {"sites": {"Au": {"isomer_shift_mm_per_s": null, "quadrupole_splitting_mm_per_s": -1.46, "Vzz_1e21_V_per_m2": -13.7, "asymmetry": 0, "Vzz_axis": "along ⟨100⟩ (towards a neighbouring Si)"}}}, "ground_state": {"method": "r²SCAN", "program": "dft", "energy_above_hull_meV_per_atom": 57, "magnetic_order": "none"}, "notes_on_the_results": {"notes": ["The parameters are for atoms at rest. Velocities are for the γ ray of 77.3 keV. The splitting has the sign of eQVzz, for the ground level's tabulated quadrupole moment Q of +547 mb (Stone, IAEA, INDC(NDS)-0833, 2021).", "At Au the isomer shift comes out as +4.33 mm/s.", "By Löwdin's projections in the DFT code, Au's d orbitals hold 9.69 electrons, and dxy + dx²−y² − (dxz + dyz)/2 − dz² is +0.08, with z along the axis of Vzz. These counts move charge from anions to cations, so they compare only between sites with like neighbours, and to about 0.03 electron. A positive imbalance makes Vzz more positive, but uneven p orbitals, which aren't counted, often outweigh it.", "The isomer shift is against a source in Pt, from the density at the nucleus by a straight line that is fitted to the measured shifts of 12 sites. It misses those by nearly a fifth of their range, so the shift isn't given as a value."]}, "run_times": {"this_property": ["r²SCAN single point with electric field gradients (9 atoms, 13×13×13 k-mesh): 37 s on 4 vCPUs (Intel Xeon).", "r²SCAN single point with electric field gradients on a coarser k-mesh as a check (9 atoms, 1,024 k-points): 15 s on 4 vCPUs (Intel Xeon).", "r²SCAN single point (9 atoms, 8×8×8 k-mesh): 11 s on 4 vCPUs (AMD EPYC).", "Together these used 4.2 vCPU-minutes."]}}